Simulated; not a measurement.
{"formula": "MoGe2", "space_group": "I4/mmm", "property": "Seebeck coefficient against doping and temperature", "of": {"carriers": "electrons"}, "method": {"name": "Boltzmann equation at a constant relaxation time, on r²SCAN's bands with spin–orbit coupling", "program": "The DFT code and BoltzTraP2 26.3.1", "known_error": "In our tests on six undoped semimetals at 300 K, it had the wrong sign in four, and missed the measured coefficients by 9 to 177 μV/K. In later tests with the DFT code on ScAs and WSi₂, whose bands overlap by over 1 eV, it had the right signs, and missed their small coefficients by up to 7 μV/K. Our only test on a doped crystal whose bands overlap by over 0.1 eV in r²SCAN was Cu₃SbSe₄, which is really a semiconductor, and there it missed measured coefficients by up to 340 μV/K."}, "notes": ["Each mass is that of one parabolic band with as many electrons and the same conductivity or Seebeck coefficient. Those are of the electrons alone, and count the undoped crystal's own among them.", "The values without an axis are for grains of all orientations side by side.", "While one sign of carrier conducts, the coefficient depends on how the relaxation time changes with energy, and not on its length. The second set of values has scattering in proportion to the density of states, which in doped crystals missed measurements by more, nearly always falling short, and sometimes had the wrong sign. Among undoped semimetals it had the measured sign in CoSi, NbP, NbAs, TaAs and ScAs, but on r²SCAN's bands not in Fe₂VAl.", "Doping only moves the Fermi level in the static crystal's bands, which is crude at 10²¹ per cm³. Phonon drag and polarons are left out, and whether the crystal can be so doped or so heated isn't calculated.", "The remaining notes are on the crystal's structure and ground state.", "A real form can lie above another if it is made at high pressure or temperature. DFT can also misrank two forms, as r²SCAN puts rutile above anatase, and hcp Co above bcc."], "caution": "Some of these results are doubtful; see the notes after them.", "structure": {"cell": {"a": 3.319, "c": 8.192}, "sites": [["Mo", "2a", 0, 0, 0], ["Ge", "4e", 0, 0, 0.3384]], "relaxed_in": "r²SCAN", "starting_structure": "a calculated one from the Materials Project"}, "values": {"net_doping_per_cm3": [1e+18, 1e+19, 1e+20, 1e+21], "seebeck_coefficient_microvolt_per_K": {"300 K": [-13, -14, -16, -33], "600 K": [-27, -27, -30, -50], "900 K": [-32, -33, -36, -58]}, "seebeck_coefficient_with_scattering_by_density_of_states_microvolt_per_K": {"300 K": [19, 19, 22, -2], "600 K": [6, 6, 8, -6], "900 K": [-14, -14, -13, -21]}, "seebeck_coefficient_by_axis_microvolt_per_K": {"a": {"300 K": [6, 6, 5, -9], "600 K": [13, 13, 10, -12], "900 K": [23, 23, 20, -10]}, "c": {"300 K": [-38, -39, -42, -49], "600 K": [-75, -75, -77, -77], "900 K": [-97, -97, -98, -94]}}, "conductivity_over_relaxation_time_1e18_per_ohm_m_s": {"300 K": [96, 96, 98, 130], "600 K": [100, 100, 110, 140], "900 K": [120, 120, 120, 150]}, "conductivity_over_relaxation_time_by_axis_1e18_per_ohm_m_s": {"a": {"300 K": [80, 80, 80, 80], "600 K": [85, 85, 84, 85], "900 K": [94, 94, 93, 92]}, "c": {"300 K": [130, 130, 140, 240], "600 K": [140, 140, 150, 240], "900 K": [160, 160, 170, 250]}}, "undoped_seebeck_coefficient_microvolt_per_K": {"300 K": -13, "600 K": -26, "900 K": -32}, "undoped_seebeck_coefficient_with_scattering_by_density_of_states_microvolt_per_K": {"300 K": 19, "600 K": 6, "900 K": -14}, "undoped_seebeck_coefficient_by_axis_microvolt_per_K": {"a": {"300 K": 6, "600 K": 13, "900 K": 23}, "c": {"300 K": -38, "600 K": -75, "900 K": -97}}, "undoped_conductivity_over_relaxation_time_1e18_per_ohm_m_s": {"300 K": 96, "600 K": 100, "900 K": 120}, "undoped_conductivity_over_relaxation_time_by_axis_1e18_per_ohm_m_s": {"a": {"300 K": 80, "600 K": 85, "900 K": 94}, "c": {"300 K": 130, "600 K": 140, "900 K": 160}}, "undoped_carriers_of_each_sign_per_cm3": {"300 K": 7e+20, "600 K": 7.7e+20, "900 K": 9.2e+20}, "fermi_level_above_the_conduction_band_bottom_eV": {"300 K": [0.44, 0.44, 0.45, 0.53], "600 K": [0.42, 0.43, 0.44, 0.52], "900 K": [0.42, 0.42, 0.43, 0.52]}, "conductivity_mass_in_electron_masses": {"300 K": [0.4, 0.4, 0.41, 0.42], "600 K": [0.4, 0.4, 0.41, 0.42], "900 K": [0.41, 0.41, 0.41, 0.42]}, "seebeck_mass_in_electron_masses": {"300 K": [1.2, 1.2, 1.3, 2.4], "600 K": [1.4, 1.4, 1.5, 2.0], "900 K": [1.5, 1.5, 1.6, 1.8]}, "highest_power_factor_over_relaxation_time_1e10_W_per_m_K2_s": {"300 K": 15, "600 K": 34, "900 K": 49}, "doping_at_that_power_factor_per_cm3": {"300 K": 1e+21, "600 K": 1e+21, "900 K": 1e+21}, "seebeck_coefficient_at_that_power_factor_microvolt_per_K": {"300 K": -33, "600 K": -50, "900 K": -58}, "overlap_of_these_bands_eV": 0.82}, "ground_state": {"method": "r²SCAN", "program": "dft", "energy_above_hull_meV_per_atom": 47, "magnetic_order": "none"}, "notes_on_the_results": {"notes": ["The undoped crystal's own electrons and holes change the coefficient by 10 μV/K or more up to 10²¹ per cm³ at 300 K, up to 10²¹ at 600 K and up to 10²¹ at 900 K, and the second set's often at heavier doping and lower temperature too. Those values hang on the overlap, and on giving electrons and holes the same relaxation time. HSE06 gives these bands no gap.", "The bands have an overlap of 0.82 eV, against an overlap of 0.90 eV without spin–orbit coupling. A narrow gap or an overlap can change much with the method, and these results with it.", "Within 0.3 eV of their bottom, the conduction bands have minima at a point near k = (0.03, 0.03, 1) (4 valleys). Here k is in the reciprocal axes of the conventional cell. Valleys with a barrier of under 15 meV between them count as one.", "BoltzTraP2 interpolated the bands from 696 k-points that symmetry leaves distinct, and misses further points in and around the overlap by about 2 meV.", "If the real crystal has a gap, even HSE06 may leave it too narrow or closed, since the structure was relaxed without one, which can move the bonds that set it.", "The undoped values hang on the overlap, and the coefficient above all on the assumption that electrons and holes have the same relaxation time. At 300 and 600 K the two sets disagree even in its sign, so the bands alone don't settle it.", "The highest power factor is sought among the dopings of 10¹⁷ to 10²¹ per cm³ that give the coefficient the carriers' own sign, and leave the Fermi level within 0.5 eV of the overlap. At 300, 600 and 900 K it is still rising at one of those limits. At 300, 600 and 900 K its coefficient is under 100 μV/K in size, so the carriers' own conduction of heat would leave a poor thermoelectric.", "The remaining notes are on the crystal's structure and ground state.", "The crystal lies 47 meV per atom above another structure of this formula, a measured one (COD 1528384) in space group Pnma."]}, "run_times": {"this_property": ["r²SCAN+SOC single point with band energies, 2 runs (3 atoms, 1,125 k-points): 9 s (bands at 102 k-points) and 10 s (bands at 89 k-points) on 4 vCPUs (AMD EPYC).", "r²SCAN+SOC single point with band energies, 2 runs (3 atoms, 1,125 k-points): 6 s (bands at 289 k-points) and 10 s (bands at 256 k-points) on 16 vCPUs (AMD EPYC).", "BoltzTraP2, band interpolation and Boltzmann transport (3 atoms, 7 bands, 696 irreducible k-points): 75 s on 4 vCPUs (AMD EPYC).", "BoltzTraP2, band interpolation and search for valleys (3 atoms, 7 bands, 696 irreducible k-points): 47 s on 4 vCPUs (AMD EPYC).", "Together these used 14 vCPU-minutes."]}}